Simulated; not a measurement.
{"formula": "ScPt2In7", "space_group": "I4/mmm", "property": "relaxed structure and formation energy", "method": {"name": "r²SCAN", "program": "dft", "known_error": "On alloys and other crystals with few anions or none in our tests, it missed measured formation enthalpies by 0.05 eV per atom and volumes by 1.5% on average. Its competing phases and elements may have used any of our builds. Put on one zero, their energies agreed within 0.13 meV per atom in nine of ten, but about one magnetic run in fifty ended in another state."}, "notes": ["A learned potential took the relaxation's first steps, and DFT finished it. No distortion of lower symmetry was looked for, except any that an order of spins or orbitals brings, so the crystal may be unstable against one.", "The values with spin–orbit coupling rest on a further run, with no atom moved. All the others leave it out.", "The hull is built from a list of measured and predicted phases of these elements, in the same method. Most of those were relaxed by a learned potential and then loosely by DFT, which in a few left the potential's cell as it was.", "In our tests the cohesive energies of 22 transition metals missed by 0.4 eV per atom on average, and a compound carries its elements' errors in proportion.", "The states at the Fermi level are averaged over about 0.1 eV.", "A label such as In1 counts that element's sites, in the structure's order.", "The formation energy is relative to hcp Sc (ferromagnetic in r²SCAN, unlike the real metal; the moments lower that metal by about 40 meV per Sc atom), fcc Pt and tetragonal In.", "Our list of phases has no other structure of this formula, so none was compared."], "structure": {"cell": {"a": 4.551, "c": 21.379}, "sites": [["Sc", "2a", 0, 0, 0], ["Pt", "4e", 0, 0, 0.1729], ["In", "2b", 0, 0, 0.5], ["In", "4d", 0, 0.5, 0.25], ["In", "8g", 0, 0.5, 0.1026]], "relaxed_in": "r²SCAN", "before_relaxation": {"source": "a calculated one, made by putting other elements into a structure from the Materials Project or the Crystallography Open Database and relaxing it with the learned potential PET-OMat", "space_group": "I4/mmm", "cell": {"a": 4.614, "c": 21.383}, "sites": [["Sc", "2a", 0, 0, 0], ["Pt", "4e", 0, 0, 0.1732], ["In", "2b", 0, 0, 0.5], ["In", "4d", 0, 0.5, 0.25], ["In", "8g", 0, 0.5, 0.1013]]}}, "values": {"formation_energy_eV_per_atom": -0.529, "energy_above_hull_meV_per_atom": 0, "cohesive_energy_eV_per_atom": 3.75, "band_gap_eV": 0.0, "states_at_fermi_level_per_eV_per_atom": 0.29, "unenhanced_sommerfeld_coefficient_mJ_per_K2_per_mol_of_atoms": 0.69, "density_g_per_cm3": 9.29, "volume_Å3_per_atom": 22.14, "magnetic_order": "none", "formation_energy_with_spin_orbit_eV_per_atom": -0.52, "band_gap_with_spin_orbit_eV": 0.0, "states_at_fermi_level_with_spin_orbit_per_eV_per_atom": 0.29, "dimensions_of_bonding": 3, "is_polar": false, "nearest_neighbours_Å": {"Pt–In": 2.73, "In–In": 3.15, "Sc–In": 3.16}, "neighbours": {"Sc": "12 In (8 at 3.16 and 4 at 3.22 Å)", "Pt": "8 In (4 at 2.73 and 4 at 2.81 Å) [cube]", "In1": "8 In at 3.16 Å and 4 Sc at 3.22 Å [cuboctahedron]", "In2": "4 Pt at 2.81 Å and 6 In (2 at 3.15 and 4 at 3.22 Å)", "In3": "2 Pt at 2.73 Å (113° apart), 7 In (1 at 3.15, 2 at 3.16 and 4 at 3.22 Å) and 2 Sc at 3.16 Å"}, "shortest_distances_of_other_pairs_Å": {"Sc–Pt": 3.7}, "lowest_mixture_of_other_formulas": [{"formula": "PtIn2", "space_group": "Fm-3m", "share_of_atoms": 0.6, "formation_energy_eV_per_atom": -0.608, "structure_is_from": "the Materials Project"}, {"formula": "ScIn3", "space_group": "Pm-3m", "share_of_atoms": 0.4, "formation_energy_eV_per_atom": -0.396, "structure_is_from": "the Materials Project"}], "energy_above_that_mixture_meV_per_atom": -6}, "notes_on_the_results": {"notes": ["No lower state came from starting with parallel or opposed spins."]}, "run_times": {"relaxation_and_ground_state": ["r²SCAN single point, 8 runs: from 7 s (10 atoms, 144 k-points, light settings) to 29 s (20 atoms, 72 k-points, spin-polarised, light settings) on 4 vCPUs (AMD EPYC), summing to 1.9 min.", "r²SCAN single point, 2 runs (20 atoms, spin-polarised, light settings): 10 s (72 k-points) and 19 s (100 k-points) on 16 vCPUs (AMD EPYC).", "r²SCAN relaxation (10 atoms, 243 k-points, 5 steps): 9 s on 16 vCPUs (AMD EPYC).", "r²SCAN single point with band energies (10 atoms, 243 k-points, bands at 127 k-points): 11 s on 16 vCPUs (AMD EPYC).", "r²SCAN single point with density of states (10 atoms, 147 k-points, 1,176-point k-mesh for the density of states): 7 s on 16 vCPUs (AMD EPYC).", "r²SCAN+SOC single point with density of states (10 atoms, 147 k-points, 1,176-point k-mesh for the density of states): 25 s on 16 vCPUs (AMD EPYC).", "Together these used 29 vCPU-minutes."]}}